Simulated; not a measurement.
{"property": "energy of a planar fault in a random alloy", "host": "Cu", "host_structure": "fcc", "alloy": "Cu(1−x)Ti(x) at x = 0.083", "fault": "intrinsic stacking fault on (1 1 1)", "series": ["The intrinsic stacking fault on (1 1 1) in fcc Cu(1−x)Ti(x)", "The intrinsic stacking fault on (1 1 1) in fcc Cu with a guest on a twelfth of the sites of Cu"], "definition": "The energy is the excess over the same cell before it slips, for each unit of area. It's the mean over six planes, each slipped in turn, with no atoms changing places, and so with no segregation. The alloy is taken as random, in the host's structure, and needn't be stable so.", "method": "r²SCAN, with plane waves and PAW, in a leaning periodic cell of 72 atoms with no vacuum, and one fault in its 13 Å. The cell is a special quasirandom one of our own making, with as many guests in each plane, annealed so that their pairs, and the changes in those on slipping, are near a random alloy's. Its volume and atoms were relaxed. After each slip the atoms and the cell's height relaxed again. The plane waves faded out smoothly about a cutoff of 450 eV, with Gaussian smearing of 0.2 eV, and energies are taken to zero width. It was relaxed on 3×3×2 k-points, and its energy is on 6×6×4. The DFT code's search for lower electronic states ran on each final structure, on the coarser mesh, and included magnetic ones. PBEsol and RPBE repeated every slip as single points on r²SCAN's structures, at 360 and 360 eV. The structures were scaled by 0.997 for PBEsol and 1.027 for RPBE, which brings the pure host to that functional's own volume. There is no spin–orbit coupling, and no vibration or temperature. r²SCAN took 3 such cells, from different seeds, and the energy is their mean. The other methods took the first alone, and add r²SCAN's change from that to the mean. The details below are the first's.", "known_errors": "The changes from the pure host missed their check against six measured alloys, of Cu, Ag, Ni and Ge. All fell, as measured, but five fell too far, and the median error was 91% (19 mJ/m²). In Cu that can take the energy below zero, where the measured ones stay positive. The one semiconductor was GeSi, whose measured change is within its own error. Real alloys needn't be random. Denser k-meshes moved three metallic alloys' energies by about 2 mJ/m² or less, which is up to a third of a small one. Six pure metals in this short cell were within 3 mJ/m² of their own records, which is 16% for Ag. Dilute cells from different seeds can be alike, and then understate the error. ", "doubts": ["Some of these results are doubtful; see the notes after them."], "fault_energy_mJ_per_m2": {"r2SCAN": 33.6, "PBEsol": 31.0, "RPBE": 29.9}, "agreement": "The methods agree on the sign. They span 3.7, or 12% of their mean size.", "by_cell_r2SCAN_mJ_per_m2": [29.0, 46.9, 25.0], "by_slip_mJ_per_m2": {"r2SCAN": [40.7, 21.9, -70.0, 27.7, 90.0, 63.4], "PBEsol": [40.1, 18.7, -56.1, 17.7, 81.0, 56.5], "RPBE": [32.1, 17.7, -47.0, 20.7, 74.6, 53.7]}, "standard_deviation_of_single_slips_r2SCAN_mJ_per_m2": 54.6, "at_the_fault_r2SCAN": {"on_the_coarser_mesh_mJ_per_m2": 32.8, "expansion_along_the_normal_ang": 0.0, "bonds_across_a_plane": {"Cu–Cu": {"count": 30.3, "mean_ang": 2.558}, "Cu–Ti": {"count": 5.3, "mean_ang": 2.594}, "Ti–Ti": {"count": 0.3, "mean_ang": 2.634}}}, "before_the_slip_r2SCAN": {"a_ang": 3.621, "a_over_the_host's": 1.0127, "bonds_in_the_cell": {"Cu–Cu": {"count": 362.0, "mean_ang": 2.554}, "Cu–Ti": {"count": 68.0, "mean_ang": 2.594}, "Ti–Ti": {"count": 2.0, "mean_ang": 2.742}}, "mean_bader_charges_e": {"Cu": -0.12, "Ti": 1.34}, "cell_ang": [[7.681, -4.435, 0.0], [0.0, 8.87, 0.0], [0.0, 0.0, 12.544]], "atoms_ang": ["Cu 1.264 0.746 1.079", "Cu 2.550 2.961 1.062", "Cu 3.807 0.779 1.076", "Cu 5.103 3.019 1.043", "Ti 6.392 0.772 1.030", "Cu 0.033 7.420 1.065", "Cu 1.290 5.158 1.037", "Cu 2.551 -1.498 1.084", "Cu 3.804 5.166 0.983", "Cu 5.057 -1.447 0.994", "Cu 6.404 -3.700 1.003", "Cu -0.020 2.940 1.064", "Cu 2.556 1.470 3.129", "Cu 3.797 3.646 3.136", "Cu 5.109 1.508 3.179", "Cu 6.416 3.657 3.113", "Cu 0.010 5.918 3.173", "Cu 1.302 -0.755 3.135", "Cu 2.513 5.900 3.144", "Cu 3.865 -0.709 3.119", "Ti 5.094 -2.977 3.076", "Cu 6.411 -0.732 3.158", "Cu 0.027 1.465 3.136", "Cu 1.259 3.708 3.115", "Cu -0.009 -0.059 5.162", "Cu 1.365 2.255 5.165", "Cu 2.613 -0.024 5.169", "Cu 3.846 2.205 5.247", "Cu 5.140 -0.011 5.228", "Cu 6.406 2.193 5.237", "Cu 0.059 4.489 5.236", "Cu 1.308 6.678 5.251", "Cu 2.584 4.454 5.219", "Cu 3.845 -2.216 5.241", "Cu 5.117 4.372 5.231", "Ti 6.481 -2.241 5.334", "Ti 1.317 0.719 7.239", "Cu 2.594 3.000 7.321", "Cu 3.902 0.729 7.287", "Cu 5.116 2.915 7.327", "Cu 6.422 0.716 7.308", "Cu -0.028 7.354 7.311", "Cu 1.319 5.203 7.322", "Cu 2.590 -1.524 7.314", "Cu 3.876 5.172 7.317", "Cu 5.138 -1.482 7.386", "Cu 6.384 -3.759 7.364", "Cu 0.063 3.020 7.361", "Cu 2.582 1.516 9.400", "Cu 3.856 3.718 9.402", "Cu 5.092 1.484 9.397", "Cu 6.383 3.652 9.392", "Cu -0.017 5.890 9.392", "Cu 1.242 -0.783 9.396", "Cu 2.539 5.926 9.410", "Cu 3.812 -0.733 9.366", "Cu 5.063 -2.954 9.433", "Cu 6.373 -0.683 9.422", "Ti -0.030 1.502 9.487", "Cu 1.327 3.722 9.398", "Cu -0.047 -0.036 11.528", "Cu 1.278 2.263 11.571", "Ti 2.520 0.004 11.490", "Cu 3.861 2.262 11.519", "Cu 5.100 0.028 11.440", "Cu 6.401 2.233 11.465", "Cu -0.005 4.411 11.456", "Cu 1.240 6.597 11.516", "Cu 2.553 4.422 11.476", "Cu 3.803 -2.242 11.477", "Cu 5.120 4.450 11.474", "Cu 6.346 -2.177 11.552"]}, "notes_on_the_results": {"doubts": ["For 16 of the structures r²SCAN's search found a state with moments on most atoms of an element, of up to 0.6 μB, and up to 1.9 meV an atom lower. The host isn't a magnet, so that was taken as the functional's error, and the state without spin is given. Other structures kept more local moments, so their energies may be too low against these.", "In RPBE a state with moments on most atoms of an element lay lower, and was set aside for the one without spin.", "r²SCAN gave atoms moments of up to 0.52 μB, though the host isn't a magnet. It tends to overstate metals' magnetism."]}, "run_times": ["r²SCAN relaxation of the perfect crystal, in the DFT code (1 atoms): 12 s on 8 vCPUs (AMD EPYC).", "r²SCAN relaxation and single point of the perfect alloy, in the DFT code, 3 runs (72 atoms): 685 to 1,576 s each on 16 vCPUs (AMD EPYC).", "r²SCAN relaxation and single point of the alloy, slipped on one plane, in the DFT code, 18 runs (72 atoms): 759 to 1,791 s each on 16 vCPUs (AMD EPYC).", "PBEsol search for the perfect crystal's volume, in the DFT code (1 atoms): 4 s on 8 vCPUs (AMD EPYC).", "PBEsol single points on r²SCAN's structures, in the DFT code, 7 runs (72 atoms): 270 to 648 s each on 16 vCPUs (AMD EPYC).", "RPBE search for the perfect crystal's volume, in the DFT code (1 atoms): 6 s on 8 vCPUs (AMD EPYC).", "RPBE single points on r²SCAN's structures, in the DFT code, 7 runs (72 atoms): 339 to 480 s each on 16 vCPUs (AMD EPYC)."]}